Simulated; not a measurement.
{"formula": "Sr2FeWO6", "space_group": "P2_1/c", "property": "band gap and magnetic moments under pressure", "method": {"name": "r²SCAN+U (U = 2.5 eV on Fe and 3 eV on W), from cells of slightly less and more volume with the shape and atoms relaxed, at 0 K", "program": "dft", "known_error": "In our tests of r²SCAN on nine mostly stiff crystals without moments, the gap's dE/d ln V was on average 1.0 eV from the measured one and its dE/dP 7 meV per GPa, though a soft crystal's error per GPa can be many times that, and those tests say nothing of a magnet's slopes."}, "notes": ["The slopes leave out spin–orbit coupling, which can change them.", "The remaining notes are on the crystal's structure and ground state.", "In our tests on oxides, the gap in r²SCAN with a U missed measured ones by 0.5 eV on average, and was about as often too wide as too narrow.", "r²SCAN+U can choose the wrong magnetic order, or give one to a crystal that really has none."], "caution": "Some of these results are doubtful; see the notes after them.", "structure": {"cell": {"a": 5.695, "b": 5.674, "c": 9.721, "beta": 126.11}, "sites": [["Sr", "4e", 0.2533, 0.0246, 0.7488], ["Fe", "2a", 0, 0, 0], ["W", "2d", 0.5, 0, 0.5], ["O", "4e", 0.1982, 0.0058, 0.2584], ["O", "4e", 0.2718, 0.7102, 0.0318], ["O", "4e", 0.3219, 0.2367, 0.0298]], "relaxed_in": "r²SCAN+U (U = 2.5 eV on Fe and 3 eV on W)", "starting_structure": "a measured one from the Crystallography Open Database"}, "values": {"gap_slope_with_pressure_meV_per_GPa": null, "gap_slope_with_log_volume_eV": null, "least_direct_gap_slope_with_log_volume_eV": null, "log_moment_slope_with_log_volume": -0.05, "hydrostatic_bulk_modulus_GPa": 140}, "ground_state": {"method": "r²SCAN+U", "program": "dft", "energy_above_hull_meV_per_atom": 0, "band_gap_eV": 1.64, "band_gap_with_spin_orbit_eV": 1.59, "magnetic_order": "antiferromagnetic"}, "notes_on_the_results": {"notes": ["With 2% less and more volume (steps of 0.02 in ln V), and the shape and atoms relaxed, in the same magnetic order, the pressure changes by +2.93 and −2.68 GPa, which is a bulk modulus of 140 GPa. Each 1% of volume changes a by 0.35%, b by 0.49% and c by 0.17%, and the angles too.", "The r²SCAN+U gap changes by −65 meV when squeezed and by +79 meV when stretched. Those make no single slope. The squeezed side alone gives a dE/d ln V of 3.26 eV and the stretched side 3.97, and neither counts as a result.", "The least direct gap changes by −40 meV when squeezed and by +74 meV when stretched. Those make no single slope. The squeezed side alone gives a dE/d ln V of 2.02 eV and the stretched side 3.72, and neither counts as a result.", "The integral of the spin density's size, which is 0.40 μB per atom, changes by +0.12% when squeezed and by −0.08% when stretched, so d ln m/d ln V is −0.05.", "The remaining notes are on the crystal's structure and ground state.", "The lowest calculated mixture of competing phases rests on the fitted energy of Fe, with which that metal's compounds are usually off by 0.1 eV for each of its atoms, and seldom by over 0.3. Alloys and other metal-rich compounds of Fe are left out in r²SCAN+U, and one of them might lower the mixture."]}, "run_times": {"this_property": ["r²SCAN+U relaxation in a fixed cell, 9 runs (40 atoms, 80 k-points, spin-polarised): from 1.9 min (3 steps) to 4.6 min (5 steps) on 16 vCPUs (AMD EPYC), summing to 26 min.", "r²SCAN+U single point with band energies, 3 runs (40 atoms, 80 k-points, bands at 36 k-points, spin-polarised): 68 to 87 s each on 16 vCPUs (AMD EPYC), summing to 3.8 min.", "Together these used 8.1 vCPU-hours."]}}